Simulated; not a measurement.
{"formula": "PdAg4Au7", "space_group": "P-1", "property": "orbital make-up of the electronic states", "method": {"name": "r²SCAN, with Löwdin's projections of the states", "program": "our DFT code", "known_error": "In our tests on 61 crystals, our DFT code and VASP agreed within 0.05 eV on a centre and 1 point on a share nine times in ten, but another choice of orbitals often changes a share by 10 to 60% of itself, and typically moves a centre by 0.1 eV, or by 0.3 for an early metal's d and 0.7 for a metal's p."}, "notes": ["Our DFT code projects the states on free atoms' orbitals, made orthogonal by Löwdin's method, and our own script averages over energy, so counts and shares are approximate.", "A shell's centre is the mean energy of the middle 80% of its filled states, over all its element's atoms, and its marks are the means around their 10% and 90% points. Its count includes its share of the bonds, so a formally empty shell has one too.", "Energies are from the Fermi level, and states are counted down to −12 eV. A shell may have gaps between its marks, so its centre is a mean and needn't be a level. Weight in a distant band can pull a mark far out, and the centre too.", "Densities of states are of both spins, and are converged to about 5%, except beside narrow peaks and in dips. Those at the Fermi level are averaged over about 0.1 eV, so beside a steep edge they take in its tail.", "These states are calculated without spin–orbit coupling, which would split Au 5d."], "caution": "Some of these results are doubtful; see the notes after them.", "values": {"filled_shells": {"Pd 4d": {"electrons_per_atom": 9.5, "centre_eV": -2.21, "lower_mark_eV": -4.9, "upper_mark_eV": -1.1}, "Ag 4d": {"electrons_per_atom": 9.9, "centre_eV": -4.61, "lower_mark_eV": -6.2, "upper_mark_eV": -2.9}, "Au 5d": {"electrons_per_atom": 9.8, "centre_eV": -4.26, "lower_mark_eV": -6.2, "upper_mark_eV": -2.3}}, "states_at_the_fermi_level_per_eV_per_atom": 0.25, "mean_states_per_eV_per_atom_in_ranges_from_the_fermi_level": {"−1.5 to 0 eV": 0.36, "−0.3 to 0 eV": 0.27, "0 to 0.3 eV": 0.25, "0 to 1.5 eV": 0.26}, "shares_at_the_fermi_level_percent": {"Au 5d": 17, "Pd 4d": 10, "Ag 4d": 6, "the rest": 67}, "states_at_the_fermi_level_per_eV_per_atom_of_its_element": {"Pd 4d": 0.31, "Ag 4d": 0.043, "Au 5d": 0.074}}, "structure": {"cell": {"a": 5.003, "b": 5.818, "c": 7.645, "alpha": 79.05, "beta": 70.93, "gamma": 89.91}, "sites": [["Pd", "1a", 0, 0, 0], ["Ag", "2i", 0.0001, 0.1661, 0.3328], ["Ag", "2i", 0.4988, 0.4166, 0.3339], ["Au", "1c", 0, 0.5, 0], ["Au", "2i", 0.0006, 0.6677, 0.3333], ["Au", "2i", 0.4949, 0.0821, 0.6671], ["Au", "2i", 0.4997, 0.2477, 1]], "relaxed_in": "r²SCAN", "starting_structure": "a calculated one from the Alexandria database"}, "ground_state": {"method": "r²SCAN", "program": "our DFT code", "energy_above_hull_meV_per_atom": 0, "magnetic_order": "none"}, "notes_on_the_results": {"notes": ["Within 1.5 eV of the Fermi level the density of states, per eV and atom and averaged over about 0.1 eV, is highest (0.91) at the lower end of that range. Within 1.5 eV of the Fermi level it is lowest (0.25) at +0.30 eV.", "The rest of the states lies in shells that aren't named, such as most elements' outer s, or in no orbital, as between the atoms. At the Fermi level it is so large that the named shells are a poor description. Most metals' empty p shells aren't projected on, so their neighbours' counts and shares take in part of that weight."]}, "run_times": {"this_property": ["Our DFT code, r²SCAN single point with density of states (12 atoms, 240 k-points, 1,680-point k-mesh for the density of states): 87 s on 16 vCPUs (AMD EPYC)."]}}